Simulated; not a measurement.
{"formula": "Rb2KIrH6", "space_group": "Fm-3m", "property": "refractive index and optical absorption", "method": {"name": "r²SCAN by independent particles, moved to HSE06's gap, without excitons, local fields, phonons or spin–orbit coupling", "program": "dft", "known_error": "In our tests on 54 crystals with direct gaps over 1.2 eV, it missed the refractive index measured below the gap by 3% on average, while Abbe numbers were about a quarter too high, and absorption near the edge was often only half the measured."}, "notes": ["If p, d or f levels of Ir form a band edge, spin–orbit coupling mixes them, which can brighten a weak or forbidden transition, though not one that parity forbids.", "If this gap lies between the filled and the empty d levels of Ir, excitations within that shell can absorb light far below it.", "The onsets share the error of HSE06's gap. In our tests on nine compounds of Pd, Pt or Ir without moments, none an oxide, fluoride or chloride, HSE06 missed the measured gap by 0.3 eV on average, either way.", "The remaining notes are on the crystal's structure and ground state.", "The gap in r²SCAN is typically 20 to 30% too narrow, by our tests.", "With spin–orbit coupling a gap in r²SCAN is usually too narrow, so it needn't be nearer the real one than the gap without."], "caution": "Some of these results are doubtful; see the notes after them.", "structure": {"cell": {"a": 8.547}, "sites": [["Rb", "8c", 0.25, 0.25, 0.25], ["K", "4a", 0, 0, 0], ["Ir", "4b", 0.5, 0.5, 0.5], ["H", "24e", 0.3036, 0, 0]], "relaxed_in": "r²SCAN", "starting_structure": "a calculated one from the Alexandria database"}, "values": {"refractive_index_at_long_wavelengths": 1.8, "electronic_permittivity": 3.24, "refractive_index_at_589_nm": 1.84, "abbe_number": 30, "onset_of_direct_absorption_at_1_per_μm_eV": 5.41, "onset_above_band_gap_eV": 1.03, "onset_of_direct_absorption_at_10_per_μm_eV": 5.74, "direct_absorption_at_589_nm_per_μm": 0, "efficiency_of_an_ideal_solar_cell_0.5_μm_thick_by_direct_absorption_percent": 0.0}, "ground_state": {"method": "r²SCAN", "program": "dft", "energy_above_hull_meV_per_atom": 0, "magnetic_order": "none"}, "notes_on_the_results": {"notes": ["Every transition is moved up by 0.95 eV, which makes the least direct gap 4.40 eV, as in HSE06. That is also its band gap, to within 0.02 eV.", "The transition across r²SCAN's least direct gap, at X, is forbidden or nearly so: its Kane energy 2|p|²/m is under 0.01 eV. The first transition at that point whose mean Kane energy is 1 eV or more lies 1.04 eV higher.", "Direct absorption that is under 1 per μm, but can still matter in a thick piece, begins at the least direct gap of 4.40 eV.", "Up to 11 eV, the mean ε₂, smoothed by 0.1 eV, has peaks of 7.1 at 7.3 eV, 3.0 at 8.5 eV and 2.2 at 10.4 eV.", "Spin–orbit coupling, which is left out, narrows the least direct gap by 0.36 eV, and may move the onsets by as much."]}, "run_times": {"this_property": ["HSE06 single point with band energies (10 atoms, 3×3×3 k-mesh, bands at 3 k-points): 6 s on 16 vCPUs (AMD EPYC).", "r²SCAN single point with independent-particle optics (10 atoms, 5×5×5 k-mesh, 63 bands, k·p interpolation between the k-points): 9 s on 4 vCPUs (AMD EPYC).", "r²SCAN single point with independent-particle optics (10 atoms, 5×5×5 k-mesh, 1 k-point for the optics, 22 empty bands): 4 s on 4 vCPUs (AMD EPYC).", "Together these used 2.5 vCPU-minutes."]}}